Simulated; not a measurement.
{"material": "amorphous Sb₃₃In₁₄Te₅₃", "family": "selector and phase-change alloys", "design": {"base": "Te", "second": "In", "second_percent": 14, "third": "Sb", "third_percent": 33, "fourth": null, "fourth_percent": 0}, "nominal_atomic_percent": {"In": 14.0, "Sb": 33.0, "Te": 53.0}, "method": "A learned potential (a NEP) cooled 6 melts of about 100 atoms (starting temperature 1200 K) at 0.7 to 6.3 K/ps, under 0.3 GPa, and another, PET-MAD, annealed them. r²SCAN+rVV10 then relaxed each glass's atoms and volume at 0 K. The melts were cooled under a load, which was chosen to bring six trial glasses near their measured densities. So fast a quench leaves more disorder than a real glass has, and the composition may really crystallise or unmix. VASP then calculated the cells in r²SCAN+rVV10 at one k-point, without spin. A cell counts as relaxed if no force is over 0.15 eV/Å. A learned potential proposes how the ions follow a strain or a field, and directions in which it slides are pinned. That can leave one cell's modulus a fifth too high. The moduli are Voigt's averages, an upper bound. Neighbours are counted within 0.4 Å of the sum of their covalent radii but not across four-membered rings, and their means are over the atoms. The mean bond length averages each kind of bond's median. The formation energy is from the elements' crystals and molecules, whose runs had their own cutoff and k-meshes, with no correction. The electrons' responses are plain r²SCAN's. The spectrum is of independent electrons on a finer mesh, with the empty bands raised by HSE06's shift. Tauc's line is fitted where α is 100,000 to 400,000 per cm. The index is at 1550 nm, from that spectrum alone. The index leaves out the defects' absorption, below the Tauc gap or under 0.25 eV in r²SCAN. A nearly gapless cell's index can be a fifth from the others'.", "check_against_measurements": {"summary": "Against measurements on chalcogenide films and glasses, this method's mean error, and its root-mean-square error in a change, were: density 3% low and 4% (32 cases, and 1 with no value); Young's modulus 14% low and 20% (32 cases); index 7% high and 11% (18 cases); dielectric constant κ 4% high and 24% (8 cases, and 2 with no value); Tauc gap 22% low and 29% (27 cases). Over amorphous materials of all sorts, they were 1% high and 2% for 50 bond lengths, and 1% high and 13% for 53 coordination numbers. Between like materials the Tauc gap did no better than predicting no change. There were too few cases to judge dielectric constant κ. No formation energy or thermal conductivity was compared.", "properties": {"density": {"bar": "met", "least_change_taken_as_resolved": "10%"}, "Young's modulus": {"bar": "missed, with an error in a change of 20%, against a bar of 13% and 44% for predicting no change", "least_change_taken_as_resolved": "22%"}, "refractive index": {"bar": "missed, with an error in a change of 11%, against a bar of 3.5% and 22% for predicting no change", "least_change_taken_as_resolved": "13%"}, "mean bond length": {"bar": "missed, with an error in a change of 2.7% among films, against a bar of 2% and 22% for predicting no change", "least_change_taken_as_resolved": "4%"}, "mean coordination number": {"bar": "missed, with an error in a change of 13% (15% among films), against a bar of 10% and 69% for predicting no change", "least_change_taken_as_resolved": "17%"}}, "failed": {"Tauc gap, between like materials": "an error in a change of 29%, against a bar of 9% and 24% for predicting no change"}}, "remarks": ["Tauc's line is fitted to the cells' mean r²SCAN spectrum of independent electrons, raised by that much, where α is 100,000 to 400,000 cm⁻¹."], "density_g_per_cm3": {"mean": 5.95, "standard_error": 0.018, "cells": 6}, "youngs_modulus_gpa": {"mean": 25.589, "standard_error": 0.61, "cells": 6}, "refractive_index": {"mean": 4.916, "standard_error": 0.102, "cells": 4}, "tauc_gap_ev": {"mean": 0.608, "standard_error": 0.059, "cells": 4}, "mean_coordination": {"mean": 3.0, "standard_error": 0.029, "cells": 6}, "mean_bond_length_angstrom": {"mean": 2.9, "standard_error": 0.006, "cells": 6}, "formation_energy_ev_per_atom": {"mean": -0.094, "standard_error": 0.002, "cells": 6}, "reuss_lower_bound_on_youngs_modulus_gpa": 23.002, "neighbours": {"In": {"Sb": {"number": 0.333, "median_distance_angstrom": 2.878}, "Te": {"number": 3.917, "median_distance_angstrom": 2.891}}, "Sb": {"In": {"number": 0.141, "median_distance_angstrom": 2.878}, "Sb": {"number": 0.919, "median_distance_angstrom": 2.927}, "Te": {"number": 2.217, "median_distance_angstrom": 2.902}}, "Te": {"In": {"number": 1.035, "median_distance_angstrom": 2.891}, "Sb": {"number": 1.381, "median_distance_angstrom": 2.902}, "Te": {"number": 0.082, "median_distance_angstrom": 2.956}}}, "spectrum": {"note": "Near and below the gap it includes the defect states that so fast a quench leaves.", "photon_energy_ev": [0.1, 0.6, 1.1, 1.6, 2.1, 2.6, 3.1, 3.6], "epsilon_2": [0.0, 3.506, 9.264, 16.484, 21.487, 21.615, 18.846, 14.894]}, "notes_on_the_results": {"remarks": ["4 of the 6 melts showed Bragg peaks at first, and ended amorphous only when cooled again, faster.", "Cell 1 gave no response to a field. Its gap in r²SCAN is under 0.25 eV, which is too narrow for a finite field.", "Cell 2 gave no response to a field. The electrons didn't reach self-consistency.", "Cell 3 gave no response to a field. The electrons didn't reach self-consistency.", "HSE06's highest filled and lowest empty levels at Γ, which may be a defect's, lie 0.55, 0.69, 0.69, 0.82 eV apart in the cells. It puts the six levels on each side of the gap 0.25 eV further apart, on average, than r²SCAN does.", "The cells' own indices are 4.657, 4.992, 5.143, 4.869, and those cells' mean density is 5.929 g/cm³.", "These cells' mean spectrum absorbs at the index's wavelength (α is about 40,000 cm⁻¹), so that figure is the real part."]}, "run_times": ["melt and quench on a learned NEP in LAMMPS, and an anneal on PET-MAD-S 1.6, 6 runs (98 to 102 atoms): 880 to 1,275 s each on 4 vCPUs (AMD EPYC).", "r²SCAN+rVV10 relaxation in VASP, 6 runs (98 to 102 atoms): 653 to 1,547 s each on 16 vCPUs (AMD EPYC, Intel Xeon).", "r²SCAN response to a field in VASP, with no result, 3 runs: 107 to 13,327 s each on 16 vCPUs (AMD EPYC).", "r²SCAN+rVV10 elastic constants in VASP, 6 runs (98 to 102 atoms): 657 to 1,647 s each on 16 vCPUs (AMD EPYC, Intel Xeon).", "HSE06 levels in VASP, 4 runs (98 to 102 atoms): 213 to 387 s each on 16 vCPUs (AMD EPYC).", "r²SCAN optical spectrum in VASP, 4 runs (98 to 102 atoms): 444 to 790 s each on 16 vCPUs (Intel Xeon).", "r²SCAN response to a field in VASP (102 atoms): 2,151 s on 16 vCPUs (Intel Xeon).", "r²SCAN+rVV10 force constants in VASP (102 atoms): 891 s on 16 vCPUs (Intel Xeon)."]}